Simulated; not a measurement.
{"formula": "AuSe2O5", "space_group": "C2/c", "property": "lattice thermal conductivity", "of": {"temperature_K": 300}, "method": {"name": "the phonons' Boltzmann equation with three-phonon, four-phonon and isotope scattering but none by spins, and wave-like tunnelling between branches, on forces from r²SCAN+rVV10", "program": "The DFT code, phono3py 4.13 and FourPhonon 1.3, with our own scripts for the force constants", "known_error": "In our test of r²SCAN+rVV10 near 300 K on 14 crystals of layers or chains, and none of molecules, it was typically a factor of 1.4 from the measured value, and mostly too high. None of those was a metal or a magnet, or held hydrogen."}, "notes": ["The crystal is taken as perfectly ordered, and any mixing of its elements on one kind of site, as in a solid solution, would usually lower the conductivity, and greatly if their masses differ widely.", "The conductivity is a mean over directions, for the perfect lattice as it is at 0 K, whether or not that survives to this temperature.", "The force constants were fitted to the forces in 46 randomly displaced supercells, with Born charges found by perturbation theory with PBEsol+U, on the crystal as relaxed in that, with a U of 2.5 eV on Au.", "Across weak bonds the value is the least sure: in three layered crystals, other random supercells moved it by 11 to 24%, and the ratio of the best direction to the worst by up to 37%.", "The forces are those of the antiferromagnetic state that was calculated, at 0 K. Heat that the spins carry is left out, and so is their scattering of phonons. That scattering would lower the lattice's part, above all where the spins are disordered. In our test at 300 K, MnF₂, MnO and MnTe, and NiO and Fe₂O₃ with a U, came out at 0.7 to 1.4 times their measured conductivities, but Cr₂O₃ at 3.4 times.", "The strongest bonds set the cubic forces' share, which says little of a loosely held atom.", "The carriers' medians are weighted by the heat that each mode carries, and that of the free path needn't be the product of the other two. These medians follow whichever modes still carry the heat, so more scattering can raise them.", "Branches are counted from the lowest at each wavevector.", "The phonons' mesh has 378 wavevectors, and a listed mode's share of the heat is that of all its equivalent wavevectors together. The modes nearest Γ also stand for the longer waves that the mesh misses, so their shares, and those of the lowest frequencies, depend on the mesh.", "Tunnelling between branches is in the conductivity, and is left out of the shares of the heat and of the medians.", "The heat capacity and the diffusivity too are the vibrations' alone.", "Wavevectors q are in the reciprocal axes of the conventional cell.", "The values leave out spin–orbit coupling.", "The remaining notes are on the crystal's structure and ground state.", "Without a U, the gap in r²SCAN+rVV10 of a compound with moments on an open d shell can be several times too narrow.", "r²SCAN+rVV10 can choose the wrong magnetic order, or give one to a crystal that really has none."], "values": {"conductivity_W_per_m_K": 2.7, "conductivity_by_axis_W_per_m_K": {"a": 2.1, "b": 2.8, "c": 3.0}, "isotopically_pure_conductivity_W_per_m_K": 2.7, "conductivity_in_100_nm_grains_W_per_m_K": 2.0, "conductivity_by_axis_within_one_100_nm_grain_W_per_m_K": {"a": 1.5, "b": 2.1, "c": 2.4}, "frequency_below_which_heat_is_carried_in_100_nm_grains_cm-1": {"50%": 41, "90%": 228}, "percent_of_heat_by_the_lowest_three_branches_in_100_nm_grains": 65, "lattice_thermal_diffusivity_mm2_per_s": 1.2, "isochoric_heat_capacity_MJ_per_m3_K": 2.17, "heat_carriers": {"median_free_path_nm": 25, "median_speed_km_per_s": 1.7, "median_lifetime_ps": 16, "percent_of_heat_capacity_that_carries_half_the_heat": 1.3}, "frequency_below_which_heat_is_carried_cm-1": {"50%": 34, "90%": 152}, "percent_of_heat_by_frequency_cm-1": {"0 to 50": 72, "50 to 100": 11, "100 to 150": 7, "150 to 200": 3, "200 to 250": 1, "250 to 300": 2, "300 to 350": 2, "over 350": 3}, "percent_of_heat_by_branch": {"1": 27, "2": 26, "3": 21, "4": 2, "5": 1, "6": 1, "7 to 48": 22}, "modes_that_carry_the_most_heat": [{"branch": 3, "at": "q = (0, 1/9, 0)", "equivalent_wavevectors": 2, "frequency_cm-1": 18, "speed_km_per_s": 2.8, "lifetime_ps": 59, "percent_of_heat": 2.4}, {"branch": 1, "at": "q = (0, 0, 1/7)", "equivalent_wavevectors": 2, "frequency_cm-1": 13, "speed_km_per_s": 1.9, "lifetime_ps": 100, "percent_of_heat": 2.2}, {"branch": 3, "at": "q = (1/3, 0, 0)", "equivalent_wavevectors": 2, "frequency_cm-1": 30, "speed_km_per_s": 2.8, "lifetime_ps": 34, "percent_of_heat": 2.1}, {"branch": 3, "at": "q = (0, 1/9, 1/7)", "equivalent_wavevectors": 4, "frequency_cm-1": 29, "speed_km_per_s": 2.8, "lifetime_ps": 25, "percent_of_heat": 2.0}, {"branch": 2, "at": "q = (0, 1/9, 0)", "equivalent_wavevectors": 2, "frequency_cm-1": 12, "speed_km_per_s": 1.9, "lifetime_ps": 100, "percent_of_heat": 1.9}, {"branch": 3, "at": "q = (0, 0, 1/7)", "equivalent_wavevectors": 2, "frequency_cm-1": 19, "speed_km_per_s": 2.6, "lifetime_ps": 42, "percent_of_heat": 1.8}, {"branch": 1, "at": "q = (1/3, 1/9, 0)", "equivalent_wavevectors": 4, "frequency_cm-1": 18, "speed_km_per_s": 1.7, "lifetime_ps": 45, "percent_of_heat": 1.7}, {"branch": 2, "at": "q = (0, 0, 1/7)", "equivalent_wavevectors": 2, "frequency_cm-1": 13, "speed_km_per_s": 1.8, "lifetime_ps": 79, "percent_of_heat": 1.6}], "heat_capacity_weighted_anharmonic_linewidth_percent_of_frequency": 2.5, "cubic_forces_at_classical_thermal_displacements_percent_of_harmonic": 16, "four_phonon_percent_of_heat_carrying_phonons_scattering": 8, "tunnelling_percent_of_conductivity": 8}, "structure": {"cell": {"a": 12.244, "b": 5.807, "c": 7.086, "beta": 108.6}, "sites": [["Au", "4a", 0, 0, 0], ["Se", "8f", 0.1417, 0.4188, 0.326], ["O", "4e", 0, 0.5493, 0.25], ["O", "8f", 0.1324, 0.2423, 0.511], ["O", "8f", 0.1332, 0.2438, 0.1329]], "relaxed_in": "r²SCAN+rVV10", "starting_structure": "a guess, made by putting other elements into another crystal's structure, and relaxing or resizing it with learned potentials"}, "ground_state": {"method": "r²SCAN+rVV10", "program": "dft", "energy_above_hull_meV_per_atom": 56, "magnetic_order": "antiferromagnetic"}, "notes_on_the_results": {"notes": ["The conductivity would be 9% higher without four-phonon scattering, and 1% higher in the relaxation-time approximation.", "Our own correction for the longest sound waves, which phono3py's mesh samples poorly, gives 12% of the conductivity.", "The grains' walls are taken to scatter every phonon. The conductivity in grains includes 0.22 W/(m K) of tunnelling, which was calculated again with the walls' scattering added to the modes' widths. The values by axis within one grain include tunnelling.", "Tunnelling isn't calculated again for the mean values without four-phonon scattering and with one isotope of each element, but is held at 0.21 W/(m K).", "By the fitted force constants, the lowest optical mode at Γ is 57 cm⁻¹, with 75% of its kinetic energy on Au, 15% on Se and 11% on O; and the lowest mode of the waves that double the cell, at the zone-boundary point q = (1, 0, 0), is 33 cm⁻¹, moving the atoms mostly along c, with 59% of its kinetic energy on Au, 26% on Se and 15% on O. Under 40 cm⁻¹ the fit can be off by tens of cm⁻¹, and can hide a weak instability. A mode can be low because its atoms are heavy, so these shares needn't show which atom is held most loosely.", "A separate calculation of its harmonic spectrum, by frozen waves, found no imaginary mode at its own wavevectors."]}, "run_times": {"this_property": ["Drawing of randomly displaced supercells: 2 s on 4 vCPUs (Intel Xeon).", "r²SCAN+rVV10 single point, 50 runs (spin-polarised): from 25 s (160 atoms, 2 k-points) to 5.5 min (160 atoms, 8 k-points) on 16 vCPUs, summing to 83 min.", "PBEsol+U single point, 2 runs (32 atoms, 24 k-points, spin-polarised): 22 to 39 s each on 4 vCPUs (Intel Xeon).", "PBEsol+U single point (32 atoms, 96 k-points, spin-polarised): 12 s on 16 vCPUs (AMD EPYC).", "PBEsol+U search for the lowest filling of the orbitals (32 atoms, 9 k-points, spin-polarised, light settings): 28 s on 4 vCPUs (Intel Xeon).", "PBEsol+U relaxation, 2 runs (32 atoms, spin-polarised): 22 s (48 k-points, 10 steps) and 37 s (90 k-points, 2 steps) on 16 vCPUs.", "PBEsol+U single point with band energies, 2 runs (32 atoms, 90 k-points, spin-polarised): 17 s (bands at 29 k-points) and 52 s (bands at 101 k-points) on 16 vCPUs.", "PBEsol+U DFPT permittivity and Born charges with their ground state (32 atoms, 90 k-points, further k-points of its own for the field's response, spin-polarised): 2.5 min on 16 vCPUs (AMD EPYC).", "phono3py and FourPhonon, phonon Boltzmann transport with three-phonon scattering and randomly sampled four-phonon processes, after a fit of force constants to given forces (16 atoms, 378 three-phonon q-points): 3.8 min on 16 vCPUs (AMD EPYC).", "Together these used 24 vCPU-hours."]}}